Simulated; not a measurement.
{"step": "CH3N* → CH3* + N*", "face": "tetragonal MoSi₂(112)", "about": "Part of a network of reactions for the thermal atomic layer deposition of MoSi2 on itself. The slab was cut from the crystal at rev-vdW-DF2's lattice (a = 3.215, c = 7.867 Å), and is 8.3 Å thick, with its lowest 57% of atoms held and Si outermost. In rev-vdW-DF2 it had the lowest surface energy of 19 endings of 9 low-index faces that aren't polar, each in its smallest cell, at chemical potentials midway between those of the film's equilibria with its two neighbouring solids. In rev-vdW-DF2's tests of this slab with Cl, CO and an adatom, a finer k-mesh than the energies' moved an energy of adsorption by up to 0.02 eV (1.8%), a wider cell (where the site was the same) by 0.03 eV (2.3%), and more held layers by 0.09 eV (7.4%), where the percentages are of those energies' mean size. Its outer atoms shift off their symmetric places, in patterns that lie within 0.02 eV a cell of one another. The film is taken to be this form of the crystal, though it may grow in another, or be amorphous.", "method": "Plane-wave PAW DFT in our DFT code. rev-vdW-DF2 made the structures and vibrations, from starts that learned potentials proposed, and r²SCAN+rVV10, optB88-vdW and RPBE are single points on those structures. optB88-vdW is close kin to rev-vdW-DF2, so their agreement shows little, and RPBE has no dispersion, so it binds large fragments too weakly. A star marks what is adsorbed. Each fragment is alone in its cell on a clean face, where a film that grows is crowded and rough. Energies are electronic, with no zero-point energy unless they say so. The slab is Mo24Si60, with its lowest 48 atoms held, in a cell of 1.24 nm² by 25 Å, with a dipole correction. Its k-mesh is 2×2 shifted for structures and 3×3 for energies, which are extrapolated from a Gaussian smearing of 0.2 eV. Each energy had a search for lower electronic states. rev-vdW-DF2's also tested for a magnet, and the other methods have spin only where it found one. Wavenumbers are with the slab held still, so by the reduced mass the stretch of a bond to one of its atoms is too low, by up to about half where that atom is much the lighter. Reactants and products are each at their lowest found, and apart, from runs that aren't among those timed here. Atoms count as bonded within 1.22 times the sum of their covalent radii plus 0.1 Å, and hollows of different stacking aren't told apart.", "search": "The learned potential PET-MAD began 18 scans and 40 guesses with the bonds half made, and refined the lowest, which it also tried at 24 other places. Another learned potential climbed from 32 copies of the lowest tops. DFT tried 3 of the lowest paths, and a lower one may exist. Moves between sites and conformers are taken to be faster than the step. One calculator jumped between all these structures, which is the likely cause of any warning on its trajectory's energy.", "known_errors": ["Against 15 barriers of small molecules on Ru, Rh, Ir and NiAl, derived from measurements (three are those of functionals that match molecular beams, one of them RPBE), the mean absolute error was 0.41 eV (46% of the mean size) in rev-vdW-DF2, 0.50 (55%) in r²SCAN+rVV10, 0.35 (39%) in optB88-vdW and 0.16 (18%) in RPBE. On average rev-vdW-DF2 put the 7 from the gas 0.56 eV (77%) too low, the 5 splittings on the surface 0.29 eV (31%) too low and the 3 recombinations 0.28 eV (22%) too high. In rev-vdW-DF2, 29 differences between them of over 0.2 eV (0.87 on average) were 58% off, and 86% had the right sign. So rev-vdW-DF2 missed our pass mark (0.2 eV and 25%, with differences under 50% off and 85% right in sign). RPBE met it. Trends between faces are barely tested. No measured case had a halogen, a precursor or a large ligand, or was on Mo or a silicide.", "A random 162 steps were searched again on PET-MAD alone, about three times as hard and from another seed. In rev-vdW-DF2 its top was over 0.1 eV lower (about 14% of a typical barrier) in 24, and that much higher in 11. Only 10 of the lower ones were converged saddles that lead to the products, and those were at most 0.5 eV lower.", "As a test of the program alone, VASP made r²SCAN+rVV10 single points on the same structures for 1099 steps of smaller fragments without spin. Its barriers differed from our DFT code's by a mean 0.004 eV (0.6% of their mean size), and by at most 0.03."], "outcome": "The top is a saddle that was converged on DFT's forces, with a negative curvature along its mode. DFT relaxations from its two sides gave the structures before and after it. Those could stop at 0.05 eV/Å, so either may be a shelf and no true minimum.", "top_above_the_reactants_eV": {"rev-vdW-DF2": 2.01, "r²SCAN+rVV10": 2.15, "optB88-vdW": 1.99, "RPBE": 1.91, "range": "0.24 eV, 12% of their mean size (0.16 eV without RPBE)"}, "reaction_energy_eV": {"rev-vdW-DF2": -0.69, "r²SCAN+rVV10": -0.84, "optB88-vdW": -0.75, "RPBE": -0.86, "range": "0.17 eV, 22% of their mean size (0.15 eV without RPBE)", "signs": "agree"}, "rates": {"about": "By transition-state theory, at kT/h over the highest in free energy of the top and the two sides, with no tunnelling, diffusion or count of equivalent paths. Where two fragments meet, a constant is per site, and is to be multiplied by both coverages. The adsorbate's atoms vibrate harmonically on a rigid slab, with imaginary modes and those under 50 cm⁻¹ raised to that, which understates the entropy of what is loosely bound.", "°C": [200, 300, 400], "forward": {"rev-vdW-DF2_zero_point_change_to_the_top_eV": -0.13, "rev-vdW-DF2_prefactor_over_the_top_at_300_°C_per_s": "7.1e+13", "log10_rate_constant_per_s": {"rev-vdW-DF2": [-6.3, -2.7, -0.1], "r²SCAN+rVV10": [-7.8, -3.9, -1.2], "optB88-vdW": [-6.1, -2.5, 0.0], "RPBE": [-5.2, -1.8, 0.6], "range": [2.6, 2.1, 1.8], "range_without_RPBE": [1.7, 1.4, 1.2]}}, "backward": {"rev-vdW-DF2_zero_point_change_to_the_top_eV": -0.05, "rev-vdW-DF2_prefactor_over_the_top_at_300_°C_per_s": "2.2e+13", "log10_rate_constant_per_s": {"rev-vdW-DF2": [-15.1, -10.0, -6.5], "r²SCAN+rVV10": [-18.1, -12.5, -8.6], "optB88-vdW": [-15.4, -10.3, -6.7], "RPBE": [-15.7, -10.6, -7.0], "range": [3.0, 2.5, 2.1], "range_without_RPBE": [3.0, 2.5, 2.1]}}}, "in_rev-vdW-DF2": {"apart": {"CH3N*": "N to 1 Mo and 2 Si", "CH3*": "C to 1 Si", "N*": "N to 1 Mo and 2 Si"}, "along_the_path": {"before": {"eV_against_the_top_on_the_structures_mesh": -2.02, "parting_C1–N5_Å": 1.48, "bonded": "N to 1 Mo and 2 Si"}, "top": {"eV_against_the_top_on_the_structures_mesh": 0.0, "parting_C1–N5_Å": 2.06, "bonded": "C to 1 Si; N to 1 Mo and 2 Si"}, "after": {"eV_against_the_top_on_the_structures_mesh": -2.5, "parting_C1–N5_Å": 2.93, "bonded": "C to 1 Si; N to 1 Mo and 2 Si"}}, "at_the_top": {"bonds_to_the_slab_Å": {"C1–Si(s)": [2.37], "N5–Si(s)": [1.75, 1.78], "N5–Mo(s)": [2.16]}, "own_bonds_Å": {"C1–H2": 1.09, "C1–H3": 1.09, "C1–H4": 1.09}, "bader_charge_e": -1.73, "bader_charges_e": {"C1": -0.11, "H2": 0.05, "H3": 0.07, "H4": 0.06, "N5": -1.8}, "work_function_eV": {"clean": 4.58, "with_it": 4.23}, "d_band_centre_of_the_bonded_atoms_when_clean_eV": -0.28, "largest_move_of_a_slab_atom_Å": 0.47, "wavenumbers_cm-1": "555i 53 92 229 270 425 623 699 766 1057 1352 1396 2978 3113 3120", "structure_Å": "C1 0.00 0.00 2.30; H2 0.53 0.91 2.59; H3 -1.04 -0.03 2.64; H4 0.53 -0.93 2.50; N5 -0.83 0.02 0.41; Si(s) 0.92 0.09 0.12; Mo(s) -0.91 -1.47 -1.14; Si(s) -1.86 1.14 -0.46"}}, "doubts": ["Some of these results are doubtful; see the notes after them."], "notes_on_the_results": {"doubts": ["N* moves distant atoms of the slab by up to 0.46 Å, so its energy may include a change of the face itself."]}, "run_times": ["a search for a fragment's poses with the learned potential PET-MAD (89 atoms): 219 s on 16 vCPUs (AMD EPYC).", "a search for a step's saddles with the learned potential PET-MAD (89 atoms): 1,092 s on 16 vCPUs (AMD EPYC).", "rev-vdW-DF2 search for a saddle and its ends in our DFT code, with the learned potential PET-MAD choosing the steps, 2 runs (89 atoms): 687 to 824 s each on 16 vCPUs (AMD EPYC).", "rev-vdW-DF2 relaxation of a slab in our DFT code (84 atoms): 23 s on 16 vCPUs (AMD EPYC).", "rev-vdW-DF2 single point on a slab in our DFT code, with a search for lower electronic states, 3 runs (84 to 89 atoms): 16 to 269 s each on 16 vCPUs (AMD EPYC).", "r²SCAN+rVV10 single point on a slab in our DFT code, with a search for lower electronic states, 2 runs (84 to 89 atoms): 92 to 155 s each on 16 vCPUs (AMD EPYC).", "optB88-vdW single point on a slab in our DFT code, with a search for lower electronic states, 2 runs (84 to 89 atoms): 29 to 58 s each on 16 vCPUs (AMD EPYC).", "RPBE single point on a slab in our DFT code, with a search for lower electronic states, 2 runs (84 to 89 atoms): 40 to 41 s each on 16 vCPUs (AMD EPYC).", "searches for saddles and their ends with a learned potential, and not DFT (89 atoms): 35 s on one shared H100.", "rev-vdW-DF2 force constants of an adsorbate by finite differences in our DFT code (89 atoms): 498 s on 16 vCPUs (AMD EPYC)."]}